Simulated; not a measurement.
{"formula": "NaBaPdH3", "space_group": "P6_3/mmc", "property": "lattice thermal conductivity", "of": {"temperature_K": 600}, "method": {"name": "the phonons' Boltzmann equation with three-phonon, four-phonon and isotope scattering, and wave-like tunnelling between branches, on forces from r²SCAN", "program": "The DFT code, phono3py 4.13 and FourPhonon 1.3, with our own scripts for the force constants", "known_error": "In our tests near 300 K, some in PBEsol, crystals that were too anharmonic for this method or had imaginary modes came out at 0.3 to 4 times the measured value."}, "notes": ["Wavevectors q are in the reciprocal axes of the conventional cell.", "The remaining notes are on the crystal's structure and ground state.", "The gap in r²SCAN is typically 20 to 30% too narrow, by our tests."], "caution": "Some of these results are doubtful; see the notes after them.", "values": {"conductivity_W_per_m_K": null}, "structure": {"cell": {"a": 6.066, "c": 6.055}, "sites": [["Na", "2a", 0, 0, 0], ["Ba", "2c", "1/3", "2/3", 0.25], ["Pd", "2d", "1/3", "2/3", 0.75], ["H", "6h", 0.8312, 0.6624, 0.25]], "relaxed_in": "r²SCAN", "starting_structure": "a measured one from the Crystallography Open Database"}, "ground_state": {"method": "r²SCAN", "program": "dft", "energy_above_hull_meV_per_atom": 0, "magnetic_order": "none"}, "notes_on_the_results": {"notes": ["The conductivity isn't settled, since in displacements as large as thermal motion's at 600 K the cubic forces are 48.3% of the harmonic ones, and we trust force constants of the lattice at rest only up to 30%. The fitted force constants give no imaginary phonon.", "Its phonons' widths are on average 65.3% of their frequencies, counting none as over 100%, where we trust this perturbation theory only up to 8%. Without four-phonon scattering, whose calculated rates are unsure once they are so high, the mean width would be 31.2%. The solution itself came to 0.64 W/(m K), as a mean over directions. That and the figures below may be far off, and count as no values. In our tests, crystals that were too anharmonic mostly came out at 0.4 to 0.9 times their measured conductivities, but CuI at 4 times. The force constants were fitted to the forces in 62 randomly displaced supercells, with Born charges found by perturbation theory with r²SCAN.", "By direction, the solution came to 0.64 W/(m K) in the plane of a and b, and 0.63 along c.", "The heat capacity is 2.23 MJ/(m³ K). In displacements as large as classical thermal motion's, the cubic forces are 48% of the harmonic ones. The strongest bonds set that figure, which says little of a loosely held atom. Over all the modes, most of which carry little heat, the phonons' widths are on average 65.3% of their frequencies, and would be 31.2% without four-phonon scattering. Four-phonon collisions make 57% of the scattering of those that carry the heat.", "Half of the heat is carried by phonons below 102 cm⁻¹, and nine tenths below 215, in a spectrum that reaches 1560 and whose widest gap runs from 676 to 1394. Half is carried by free paths of over 1.00 nm, in modes that hold 2.2% of the heat capacity. Half is carried by phonons that are faster than 3.1 km/s, and half by those that live longer than 0.26 ps. These medians follow whichever modes still carry the heat, so more scattering can raise them.", "By frequency, in steps of 25 cm⁻¹ from zero, the shares of the heat are 9, 28, 6, 5, 10, 11, 8, 12, 5 and 2%, with 4% above 250. By branch, counted from the lowest at each wavevector, the first 6 carry 12, 11, 16, 1, 3 and 1%, and the other 30 together 56%.", "These are the 8 modes with the largest shares of the heat on this mesh of 729 wavevectors, each with its number of equivalent wavevectors, its frequency, speed and lifetime, and their joint share: branch 3 at q = (0, 0, 1/9), ×2, 25 cm⁻¹, 3.9 km/s, 6.0 ps, 4.3%; branch 3 at q = (1/9, 0, 1/9), ×12, 31 cm⁻¹, 3.1 km/s, 1.8 ps, 4.3%; branch 3 at q = (1/9, 0, 0), ×6, 28 cm⁻¹, 3.7 km/s, 1.8 ps, 3.6%; branch 2 at q = (1/9, 0, 1/9), ×12, 23 cm⁻¹, 2.5 km/s, 1.9 ps, 3.0%; branch 17 at q = (2/9, 1/9, 4/9), ×24, 173 cm⁻¹, 4.1 km/s, 0.28 ps, 1.7%; branch 1 at q = (2/9, 1/9, 1/9), ×24, 30 cm⁻¹, 3.5 km/s, 0.37 ps, 1.7%; branch 17 at q = (1/3, 2/9, 4/9), ×24, 167 cm⁻¹, 4.5 km/s, 0.21 ps, 1.6%; branch 1 at q = (1/9, 0, 0), ×6, 7 cm⁻¹, 0.89 km/s, 14 ps, 1.6%. The modes nearest Γ also stand for the longer waves that the mesh misses, so their shares, and those of the lowest frequencies, depend on the mesh. The four-phonon rates are sampled at random, so the lifetime and share of a mode that is scattered mostly that way can be far off.", "It would be 80% higher without four-phonon scattering, the same with one isotope of each element, and the same by relaxation times, which treat every collision as resisting the flow. Tunnelling between modes gives 66% of it, or 0.42 W/(m K), which is left out of the shares of the heat above. Our own correction for the longest sound waves, which phono3py's mesh samples poorly, gives 3% of the conductivity. In grains of 100 nm, whose walls scatter every phonon, it is 0.63 W/(m K), or 98% as much. Of the heat in those grains, tunnelling aside, half is carried below 106 cm⁻¹ and nine tenths below 215, and the lowest three branches carry 38%. With the bulk crystal's tunnelling, the conductivity within such a grain is 0.64 W/(m K) along a, 0.64 along b and 0.62 along c. Tunnelling isn't calculated again for the mean values without four-phonon scattering, with one isotope of each element and in grains, but is held at 0.42 W/(m K).", "By the fitted force constants, the lowest optical mode at Γ is 62 cm⁻¹, moving the atoms mostly perpendicular to c, with 69% of its kinetic energy on Pd and 31% on Ba; and the lowest mode of the waves that double the cell, at M, is 13 cm⁻¹, moving the atoms mostly along c, with 47% of its kinetic energy on Na, 27% on Ba and 19% on Pd. Under 40 cm⁻¹ the fit can be off by tens of cm⁻¹, and can hide a weak instability.", "At 600 K its phonons are strongly damped. Heat then also shifts their frequencies, which is left out, and can change the value by a third or more. The widths and the four-phonon share may be too high, and the conductivity too low, since the crystal has stiff bonds, with phonons up to 1560 cm⁻¹, and where such bonds swing, as in a molecular ion, this method can overstate four-phonon scattering. Hydrogen's zero-point motion is large, and its effect on the force constants is left out. In our test, r²SCAN gave LiH 1.5 times its measured conductivity, and NaH 3 times a pressed pellet's.", "In its harmonic spectrum, by frozen waves, a mode at Γ or on the zone's boundary is too soft, beside the calculation's noise, to be sure of its frequency or that it's real."]}, "run_times": {"this_property": ["Drawing of randomly displaced supercells: 1 s on 4 vCPUs (Intel Xeon).", "r²SCAN single point, 52 runs: from 8 s (60 atoms, 6 k-points) to 21 s (60 atoms, 18 k-points) on 16 vCPUs (AMD EPYC), summing to 11 min.", "r²SCAN single point, 14 runs (36 atoms): from 14 s (2×2×2 k-mesh) to 23 s (12 k-points) on 4 vCPUs (AMD EPYC), summing to 4.4 min.", "r²SCAN DFPT permittivity and Born charges with their ground state (12 atoms, 5×5×5 k-mesh, further k-points of its own for the field's response): 19 s on 16 vCPUs (AMD EPYC).", "phono3py and FourPhonon, phonon Boltzmann transport with three-phonon scattering and randomly sampled four-phonon processes, after a fit of force constants to given forces (12 atoms, 729 three-phonon q-points): 2.0 min on 16 vCPUs (Intel Xeon).", "Together these used 3.8 vCPU-hours."]}}